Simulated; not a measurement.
{"material": "Nb₄N₅ on 6H-SiC(000-1)", "family": "contacts to silicon carbide", "design": {"semiconductor": "6H-SiC", "face": "(000-1)", "contact": "Nb4N5"}, "name": "Nb₄N₅ on 6H-SiC(000-1)", "semiconductor": "6H-SiC", "semiconductor_face": "(000-1)", "contact": "Nb4N5", "contact_structure": "relaxed from COD 1539323", "contact_space_group": "I4/m", "spin": "none, so any magnetic order is left out", "terminating_element": null, "segregated_element": null, "method": "Periodic cells of alternating semiconductor and contact, each with two interfaces and its own orientation of the contact, which takes the strain. The learned potential PET-MAD chose each cell's endings and arrangement. Our DFT code then relaxed all but the semiconductor's middle in r²SCAN (PAW, 480 eV). A barrier joins r²SCAN's Fermi level to the bulk's HSE06 band edges through the electrostatic potential in that middle, with spin–orbit coupling in the valence edge. It is the named face's, and the interface energy is the mean of that face's and the opposite one's. The interface energy is against the bulk semiconductor and the strained contact, whose strain energy is the learned potential's, at the chemical potentials given, and against the pure element for any added atoms. A relaxation has settled once its forces are under 0.12 eV/Å and the next step promises under 0.03 eV, or once they are under 0.35 eV/Å and two steps have gained under 0.03 eV.", "check_against_measurements": {"summary": "This method failed its comparison with measurements on such contacts. Against 8 published barriers of cleanly laid or reacted contacts on bare 6H-SiC, it was 0.39 eV off (root mean square), and 0.18 eV too high on average. Seven more, on oxygen-covered 3C-SiC, were 0.71 eV too low. Over all 15, the difference between two contacts was 0.51 eV off, which is worse than the 0.41 eV of predicting none, and had the right sign in only 12 of 23 pairs that differ by 0.2 eV or more. Most compounds, and interface energies, are unchecked. The calculated gaps are 0.11 to 0.14 eV under the measured ones in Hara's thesis (Kyoto University). So these values are this method's, and aren't known to be a real contact's.", "properties": {}}, "notes": ["with one cell, the barrier is that of the arrangement found, and another search could give a different one", "on this polar face the barrier is rough, as the potential's slope in the semiconductor's middle is followed in a straight line to the face", "every interface is clean and at 0 K; the search lets the outer 3 to 4 Å of each crystal mix, which for a reactive metal can take up most or all of the contact, as that may be only 11 Å thick", "the search is short and can miss the lowest arrangement, and the barriers have no image lowering or band bending", "the k-mesh is shifted to leave out the zone's centre, so states at a band's very edge aren't sampled; a negative barrier means that the Fermi level lies in the band, and its size is rough", "VASP supplied the band edges' small steps from the k-mesh to the true extrema, and the spin–orbit shift", "the search could add or remove outer atoms, so the element that meets the contact needn't be the one that usually ends this face"], "electron_barrier_eV": 1.72, "hole_barrier_eV": 1.19, "hse06_band_gap_eV": 2.91, "interface_energy_J_per_m2": 0.76, "values_are": "means over the cells", "cells_without_a_result": 0, "barrier_standard_error_eV": 0.27, "barrier_standard_error_is": "from the 0.27 eV by which such a contact's cells usually scatter", "chemical_potentials_against_the_elements_eV": {"Si": -0.36, "C": -0.36, "Nb": -1.39, "N": -1.11}, "cells": [{"contact_face": "(211)", "contact_strains_percent": [1.1, -0.0], "area_angstrom2": 41.0, "formula": "C40N30Nb20Si45", "electron_barrier_eV": 1.72, "hole_barrier_eV": 1.19, "interface_energy_J_per_m2": 0.76, "rough_electron_barrier_at_the_opposite_face_eV": 1.01, "k_mesh": [6, 4, 1], "largest_force_eV_per_angstrom": 0.18, "relaxation_settled": true, "thickest_mixed_layer_angstrom": 0.8, "contact_atoms": 50, "contact_atoms_over_3.6_angstrom_from_the_semiconductors": 26, "structure_from_the_learned_potential": {"lattice_angstrom": [[4.615, 2.664, 0.0], [-6.153, 5.329, 0.0], [-2.511, -0.733, 35.374]], "species": ["N", "N", "N", "N", "N", "Nb", "Nb", "Nb", "Nb", "Si", "N", "N", "N", "N", "N", "Si", "Si", "Si", "Si", "Si", "C", "C", "C", "C", "C", "Si", "Si", "Si", "Si", "Si", "C", "C", "C", "C", "C", "Si", "Si", "Si", "Si", "Si", "C", "C", "C", "C", "C", "Si", "Si", "Si", "Si", "Si", "C", "C", "C", "C", "C", "Si", "Si", "Si", "Si", "Si", "C", "C", "C", "C", "C", "Si", "Si", "Si", "Si", "Si", "C", "C", "C", "C", "C", "Si", "Si", "Si", "Si", "Si", "C", "C", "C", "C", "C", "Si", "Si", "Si", "Si", "Si", "C", "C", "C", "C", "C", "Si", "Si", "Si", "Si", "N", "N", "N", "N", "N", "Nb", "Nb", "Nb", "Nb", "N", "N", "N", "N", "N", "Nb", "Nb", "Nb", "Nb", "N", "N", "N", "N", "N", "Nb", "Nb", "Nb", "Nb", "N", "N", "N", "N", "N", "Nb", "Nb", "Nb", "Nb"], "cartesian_positions_angstrom": [[-1.559, 6.268, -14.549], [3.15, 3.66, -14.569], [-3.081, 3.654, -14.554], [-4.695, 6.321, -14.593], [0.006, 4.043, -14.225], [-1.511, 2.684, -13.356], [-3.1, 5.412, -13.373], [4.575, 2.722, -13.344], [1.547, 2.659, -13.341], [0.009, 5.176, -12.775], [-4.604, 4.243, -12.215], [3.054, 1.812, -12.108], [1.488, 4.52, -12.099], [-1.465, 4.507, -12.105], [-0.014, 1.786, -12.103], [-4.617, 4.418, -10.434], [3.075, 1.785, -10.38], [1.547, 4.449, -10.356], [-1.542, 4.45, -10.366], [0.001, 1.785, -10.379], [-4.616, 6.2, -9.797], [-1.538, 6.226, -9.764], [-3.078, 3.562, -9.763], [3.079, 3.559, -9.758], [0.002, 3.559, -9.75], [-4.614, 6.209, -7.882], [-1.536, 6.223, -7.867], [-3.078, 3.559, -7.864], [3.077, 3.556, -7.861], [-0.0, 3.554, -7.858], [1.539, 2.659, -7.254], [-3.075, 5.333, -7.25], [-6.152, 5.332, -7.25], [0.0, 5.333, -7.247], [-1.541, 2.667, -7.246], [-3.076, 5.331, -5.35], [-1.538, 2.666, -5.348], [0.001, 5.33, -5.348], [0.002, 0.002, -5.35], [1.54, 2.662, -5.352], [1.539, 0.888, -4.721], [-3.076, 3.554, -4.721], [-1.538, 6.218, -4.722], [3.077, 3.552, -4.723], [0.002, 3.553, -4.723], [1.538, 0.888, -2.831], [-3.077, 3.553, -2.831], [-1.538, 6.217, -2.831], [3.077, 3.553, -2.831], [0.0, 3.553, -2.831], [0.0, 1.776, -2.204], [-4.615, 4.441, -2.204], [-3.077, 7.105, -2.204], [1.538, 4.441, -2.204], [-1.538, 4.441, -2.204], [0.0, 1.776, -0.317], [-4.615, 4.441, -0.317], [-3.077, 7.105, -0.317], [1.538, 4.441, -0.317], [-1.538, 4.441, -0.317], [-3.077, 5.329, 0.307], [-1.538, 2.664, 0.307], [0.0, 5.329, 0.307], [0.0, 0.0, 0.307], [1.538, 2.664, 0.307], [-3.077, 5.329, 2.2], [-1.538, 2.664, 2.2], [0.0, 5.329, 2.2], [0.0, 0.0, 2.2], [1.538, 2.664, 2.2], [0.0, 1.776, 2.831], [-4.615, 4.441, 2.831], [-3.077, 7.105, 2.831], [1.538, 4.441, 2.831], [-1.538, 4.441, 2.831], [-0.006, 1.781, 4.711], [-4.613, 4.436, 4.722], [-3.076, 7.112, 4.717], [1.542, 4.436, 4.724], [-1.542, 4.429, 4.73], [1.535, 0.893, 5.337], [-3.092, 3.547, 5.356], [-1.545, 6.22, 5.359], [3.09, 3.544, 5.345], [0.007, 3.549, 5.338], [1.544, 0.916, 7.203], [-1.544, 6.221, 7.238], [-0.052, 3.506, 7.241], [3.097, 3.627, 7.251], [-3.043, 3.487, 7.268], [-1.538, 2.665, 7.835], [-3.105, 5.322, 7.836], [1.574, 2.702, 7.846], [-0.046, 5.279, 7.855], [0.03, 0.018, 7.914], [-3.35, 5.213, 9.637], [-0.284, 5.139, 9.677], [1.784, 2.797, 9.687], [-5.883, 5.473, 9.779], [-4.608, 4.117, 10.219], [1.635, 1.16, 10.241], [0.7, 3.934, 10.5], [-1.891, 5.035, 10.498], [3.368, 3.002, 10.57], [-2.643, 6.601, 12.125], [-0.855, 3.964, 12.229], [2.102, 3.9, 12.286], [-4.023, 3.916, 12.344], [-1.014, 5.717, 13.317], [0.616, 3.024, 13.329], [-2.528, 3.026, 13.366], [3.636, 2.99, 13.431], [-4.049, 5.718, 13.316], [-0.919, 2.196, 14.517], [2.032, 2.121, 14.614], [-5.482, 4.798, 14.633], [-2.538, 4.749, 14.686], [-2.466, 6.58, 15.82], [2.193, 3.866, 15.872], [-4.043, 3.892, 15.879], [0.481, 1.229, 15.864], [-1.005, 3.834, 15.933], [-0.909, 5.692, 17.077], [-2.63, 2.975, 17.111], [0.682, 2.965, 17.141], [3.598, 2.886, 17.211], [-0.963, 2.091, 18.294], [-2.426, 4.71, 18.375], [2.076, 2.039, 18.337], [0.57, 4.675, 18.398], [-5.58, 4.698, 18.406], [0.533, 1.194, 19.609], [-2.61, 6.532, 19.589], [-4.005, 3.787, 19.56], [-0.93, 3.8, 19.682]]}, "structure_relaxed_in_r2scan": {"lattice_angstrom": [[4.615, 2.664, 0.0], [-6.153, 5.329, 0.0], [-2.528, -0.639, 35.366]], "species": ["N", "N", "N", "N", "N", "Nb", "Nb", "Nb", "Nb", "Si", "N", "N", "N", "N", "N", "Si", "Si", "Si", "Si", "Si", "C", "C", "C", "C", "C", "Si", "Si", "Si", "Si", "Si", "C", "C", "C", "C", "C", "Si", "Si", "Si", "Si", "Si", "C", "C", "C", "C", "C", "Si", "Si", "Si", "Si", "Si", "C", "C", "C", "C", "C", "Si", "Si", "Si", "Si", "Si", "C", "C", "C", "C", "C", "Si", "Si", "Si", "Si", "Si", "C", "C", "C", "C", "C", "Si", "Si", "Si", "Si", "Si", "C", "C", "C", "C", "C", "Si", "Si", "Si", "Si", "Si", "C", "C", "C", "C", "C", "Si", "Si", "Si", "Si", "N", "N", "N", "N", "N", "Nb", "Nb", "Nb", "Nb", "N", "N", "N", "N", "N", "Nb", "Nb", "Nb", "Nb", "N", "N", "N", "N", "N", "Nb", "Nb", "Nb", "Nb", "N", "N", "N", "N", "N", "Nb", "Nb", "Nb", "Nb"], "cartesian_positions_angstrom": [[-1.537, 6.184, -14.451], [3.191, 3.674, -14.583], [-3.137, 3.552, -14.507], [-4.682, 6.26, -14.566], [-0.039, 3.941, -14.269], [-1.514, 2.66, -13.345], [-3.096, 5.404, -13.343], [4.497, 2.73, -13.333], [1.565, 2.629, -13.349], [-0.01, 5.226, -12.873], [-4.606, 4.282, -12.211], [3.071, 1.781, -12.074], [1.463, 4.535, -12.137], [-1.444, 4.503, -12.119], [-0.034, 1.774, -12.099], [-4.617, 4.423, -10.424], [3.077, 1.779, -10.348], [1.538, 4.451, -10.379], [-1.534, 4.45, -10.372], [-0.001, 1.78, -10.367], [-4.618, 6.2, -9.782], [-1.533, 6.222, -9.754], [-3.074, 3.562, -9.772], [3.069, 3.561, -9.76], [0.003, 3.558, -9.755], [-4.617, 6.208, -7.877], [-1.534, 6.221, -7.866], [-3.076, 3.559, -7.874], [3.072, 3.558, -7.866], [0.002, 3.555, -7.866], [1.538, 2.659, -7.251], [-3.075, 5.331, -7.249], [-6.156, 5.332, -7.247], [0.004, 5.332, -7.246], [-1.54, 2.669, -7.246], [-3.076, 5.33, -5.351], [-1.539, 2.666, -5.35], [0.002, 5.33, -5.35], [-0.0, 0.002, -5.35], [1.538, 2.662, -5.352], [1.539, 0.888, -4.722], [-3.076, 3.554, -4.721], [-1.538, 6.218, -4.723], [3.076, 3.553, -4.723], [0.001, 3.553, -4.723], [1.538, 0.888, -2.831], [-3.077, 3.553, -2.831], [-1.538, 6.217, -2.831], [3.077, 3.553, -2.831], [0.0, 3.553, -2.831], [0.0, 1.776, -2.204], [-4.615, 4.441, -2.204], [-3.077, 7.105, -2.204], [1.538, 4.441, -2.204], [-1.538, 4.441, -2.204], [0.0, 1.776, -0.317], [-4.615, 4.441, -0.317], [-3.077, 7.105, -0.317], [1.538, 4.441, -0.317], [-1.538, 4.441, -0.317], [-3.077, 5.329, 0.307], [-1.538, 2.664, 0.307], [0.0, 5.329, 0.307], [0.0, 0.0, 0.307], [1.538, 2.664, 0.307], [-3.077, 5.329, 2.2], [-1.538, 2.664, 2.2], [0.0, 5.329, 2.2], [0.0, 0.0, 2.2], [1.538, 2.664, 2.2], [0.0, 1.776, 2.831], [-4.615, 4.441, 2.831], [-3.077, 7.105, 2.831], [1.538, 4.441, 2.831], [-1.538, 4.441, 2.831], [-0.001, 1.78, 4.712], [-4.612, 4.434, 4.723], [-3.071, 7.109, 4.718], [1.545, 4.436, 4.725], [-1.538, 4.429, 4.732], [1.539, 0.89, 5.336], [-3.089, 3.547, 5.355], [-1.541, 6.217, 5.36], [3.095, 3.542, 5.342], [0.014, 3.548, 5.338], [1.551, 0.907, 7.205], [-1.537, 6.215, 7.244], [-0.041, 3.509, 7.239], [3.106, 3.622, 7.244], [-3.037, 3.488, 7.265], [-1.529, 2.662, 7.844], [-3.094, 5.316, 7.838], [1.583, 2.694, 7.835], [-0.035, 5.278, 7.86], [0.036, 0.01, 7.91], [-3.332, 5.209, 9.639], [-0.271, 5.145, 9.679], [1.787, 2.786, 9.661], [-5.875, 5.469, 9.772], [-4.595, 4.121, 10.226], [1.647, 1.157, 10.241], [0.69, 3.899, 10.476], [-1.876, 5.077, 10.513], [3.365, 3.014, 10.551], [-2.723, 6.658, 12.125], [-0.863, 3.913, 12.216], [2.115, 3.97, 12.221], [-4.077, 3.865, 12.393], [-1.062, 5.716, 13.337], [0.577, 3.078, 13.371], [-2.547, 3.037, 13.406], [3.588, 3.018, 13.418], [-4.105, 5.768, 13.28], [-0.947, 2.192, 14.485], [1.98, 2.117, 14.609], [-5.498, 4.836, 14.644], [-2.543, 4.789, 14.605], [-2.5, 6.624, 15.796], [2.171, 3.882, 15.888], [-4.079, 3.934, 15.864], [0.471, 1.251, 15.878], [-1.047, 3.847, 15.913], [-0.942, 5.706, 17.076], [-2.716, 3.036, 17.089], [0.631, 3.016, 17.147], [3.592, 2.903, 17.231], [-1.003, 2.111, 18.296], [-2.452, 4.737, 18.373], [2.068, 2.076, 18.326], [0.529, 4.68, 18.393], [-5.626, 4.74, 18.433], [0.546, 1.305, 19.595], [-2.65, 6.554, 19.672], [-4.055, 3.827, 19.457], [-0.949, 3.761, 19.691]]}}], "notes_on_the_results": {"notes": ["the chemical potentials given are in the middle of the range that the two crystals allow; the search could add or remove atoms at those, as if from a reservoir, and the interface energy includes what that gained; had the two crystals been their only source, with pure elements left over, the same cells would give about 2.2 J/m², or less if those elements reacted in turn"]}, "run_times": ["structure search with the learned potential PET-MAD, 7 runs (135 to 221 atoms): 408 to 1,350 s each on 16 vCPUs (AMD EPYC, Intel Xeon).", "r²SCAN relaxation in our DFT code (135 atoms): 259 s on 16 vCPUs (AMD EPYC).", "r²SCAN single point in our DFT code (135 atoms): 221 s on 16 vCPUs (AMD EPYC)."]}